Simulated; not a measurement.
{"formula": "Ti4Cr9", "space_group": "R-3m", "property": "orbital make-up of the electronic states", "method": {"name": "r²SCAN, with Löwdin's projections of the states", "program": "our DFT code", "known_error": "In our tests on 61 crystals, our DFT code and VASP agreed within 0.05 eV on a centre and 1 point on a share nine times in ten, but another choice of orbitals often changes a share by 10 to 60% of itself, and typically moves a centre by 0.1 eV, or by 0.3 for an early metal's d and 0.7 for a metal's p."}, "notes": ["Our DFT code projects the states on free atoms' orbitals, made orthogonal by Löwdin's method, and our own script averages over energy, so counts and shares are approximate.", "A shell's centre is the mean energy of the middle 80% of its filled states, over all its element's atoms, and its marks are the means around their 10% and 90% points. Its count includes its share of the bonds, so a formally empty shell has one too.", "Energies are from the Fermi level, and states are counted down to −17 eV. A shell may have gaps between its marks, so its centre is a mean and needn't be a level. Weight in a distant band can pull a mark far out, and the centre too.", "Densities of states are of both spins, and are converged to about 5%, except beside narrow peaks and in dips. Those at the Fermi level are averaged over about 0.1 eV, so beside a steep edge they take in its tail.", "The rest of the states lies in shells that aren't named, such as most elements' outer s, or in no orbital, as between the atoms. Most metals' empty p shells aren't projected on, so their neighbours' counts and shares take in part of that weight.", "The remaining notes are on the crystal's structure and ground state.", "r²SCAN puts the magnetic metals Cr, Fe and Co too low in energy beside many of their compounds, so one that has been made can seem unstable, most of all where that element is among its competing phases.", "r²SCAN can give a metal moments that are too large, or that the real one lacks, and can choose the wrong order."], "values": {"filled_shells": {"Ti 3d": {"electrons_per_atom": 2.8, "centre_eV": -1.5, "lower_mark_eV": -3.3, "upper_mark_eV": -0.4}, "Cr 3d": {"electrons_per_atom": 5.2, "centre_eV": -1.75, "lower_mark_eV": -3.3, "upper_mark_eV": -0.6}}, "states_at_the_fermi_level_per_eV_per_atom": 0.59, "mean_states_per_eV_per_atom_in_ranges_from_the_fermi_level": {"−1.5 to 0 eV": 1.58, "−0.3 to 0 eV": 0.7, "0 to 0.3 eV": 0.6, "0 to 1.5 eV": 1.03}, "shares_at_the_fermi_level_percent": {"Cr 3d": 66, "Ti 3d": 24, "the rest": 10}, "states_at_the_fermi_level_per_eV_per_atom_of_its_element": {"Ti 3d": 0.47, "Cr 3d": 0.56}}, "structure": {"cell": {"a": 4.751, "c": 26.389}, "sites": [["Ti", "6c", 0, 0, 0.1682], ["Ti", "6c", 0, 0, 0.3518], ["Cr", "3a", 0, 0, 0], ["Cr", "6c", 0, 0, 0.4563], ["Cr", "18h", 0.1654, 0.8346, 0.7429]], "relaxed_in": "r²SCAN", "starting_structure": "a calculated one from the Open Quantum Materials Database"}, "ground_state": {"method": "r²SCAN", "program": "our DFT code", "energy_above_hull_meV_per_atom": 156, "magnetic_order": "antiferromagnetic"}, "notes_on_the_results": {"notes": ["Within 1.5 eV of the Fermi level the density of states, per eV and atom and averaged over about 0.1 eV, is highest (2.21) at −0.95 eV. It stays above half of that from −2.12 to −0.33 eV, which reaches beyond those 1.5 eV. Within 1.5 eV of the Fermi level it is lowest (0.57) at +0.05 eV."]}, "run_times": {"this_property": ["Our DFT code, r²SCAN single point with density of states (26 atoms, 9×9×9 k-mesh, 16×16×16 k-mesh for the density of states, spin-polarised): 9.8 min on 16 vCPUs (AMD EPYC)."]}}